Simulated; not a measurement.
{"material": "amorphous SiO₂/largely crystalline HfO₂ with an oxide layer of 50% Bi and 50% Ge", "family": "dipole layers between amorphous silica and largely crystalline hafnia", "design": {"dopant": "Ge", "codopant": "Bi", "share": 50}, "added_cations_1e14_per_cm2": {"Bi": 3.63, "Ge": 3.63}, "method": "Learned potentials made this structure. NEP89 quenched the two films, and PET-MAD relaxed them, and then, with every mass set to 25 u, melted the middle of the stack at 5000 K, held it at 3200 K for 4.5 ps, cooled it to 1400 K in 9 ps and then to 100 K, and relaxed it. r²SCAN at 500 eV (PAW, Γ point, dipole correction) then relaxed it for up to 12 steps, towards 0.12 eV/Å. Atoms tagged 0 stayed where the potentials put them, and those tagged 2 moved as one body. The undoped stacks' and crystalline oxides' values were calculated beforehand in the DFT code, with the same PAW files. A threshold shift is the vacuum step of a blank, which is the same stack with a layer of HfO₂, less this stack's.", "check_against_measurements": "This method missed its check: for six elements, differences between mean shifts were 0.32 V off, where 0.25 was allowed and predicting no change gives 0.44. That supports a large change's direction, and not its size. The other quantities are unchecked. No measured shift was compared for Bi. No measured shift was compared for Ge.", "limits": "There is no silicon channel, gate metal or fixed charge, and the layer was put at the interface by hand. The potentials have no explicit long-range electrostatics. PET-MAD's energies favour large dipoles more than r²SCAN's do, so it probably exaggerates differences between layers. The slab's free faces can set its gap. The melt's height is fixed by an assumed volume for each oxide, which the added thickness mostly repeats.", "note": "This is one small glass. Its step scatters from glass to glass by 0.6 to 1.2 V, depending on the layer, so only the mean of many is a prediction. A state's shares are as the DFT code divides it among the atoms, and another division would give other shares.", "zero_of_the_shifts": "The blank only adds HfO₂ to HfO₂, which should shift nothing, yet its vacuum step lies 0.26 ± 0.05 V from that of the stack with no layer, for an unknown cause. So the zero of these shifts is unsure by about that much, and those from the blank were mostly more negative than the measured ones.", "threshold_shift_of_all_cells_V": {"mean": -0.493, "standard_error": 0.067, "cells": 128, "mean_from_the_stack_with_no_layer": -0.228}, "r2SCAN": {"vacuum_step_hafnia_less_silica_eV": 0.151, "slab_gap_eV": 3.275, "highest_filled_state_shares": {"O": 0.95, "Si": 0.0, "Hf": 0.04, "Ge": 0.0, "Bi": 0.0}, "lowest_empty_state_shares": {"O": 0.49, "Si": 0.11, "Hf": 0.03, "Ge": 0.0, "Bi": 0.37}, "threshold_shift_V": -1.701, "largest_force_left_eV_per_angstrom": 0.095, "dopants": {"Bi": {"effective_coordination_number": 3.39, "oxygen_bond_angstrom": 2.199, "share_of_its_oxygens_on_Si": 0.31, "share_of_its_oxygens_on_Hf": 0.54}, "Ge": {"effective_coordination_number": 3.98, "oxygen_bond_angstrom": 1.749, "share_of_its_oxygens_on_Si": 0.14, "share_of_its_oxygens_on_Hf": 0.57}}, "Si_O_Si_bridges": 43, "oxygens_on_one_Si": 9, "O_O_bonds": 0}, "structure_from_the_learned_potentials": {"cell_angstrom": [10.5, 10.5, 30.0], "elements": "O O Si O O O O O O O Si O O O Si Si O O Si Si O O Si Si O O Si O Si Si O Si Si Si Si Si O Si Si O Si O Si O O O O O Si O O O O O O Si O O O O O O O Si O O Si O O O O O Hf O O Hf O O O O O Hf Hf Hf O Hf O O O O Hf O O O Hf O O Hf Hf O O O O O O O Hf O O O Hf Hf Hf O O O O O O O O Hf O O O Hf Hf Hf O Hf O Hf O O Hf O O O O Hf Hf Hf O O O O O Ge O Bi O O O O O Ge Bi O Bi Ge O Bi O O Ge O", "tags": "0101110100101101000010010111110001110000000001010000111101111101111110002112122122111122222122111122112112122111211221212211211212222112112212211111111111111111111111", "positions_angstrom": [[8.918, 8.432, 8.655], [2.637, 9.305, 14.752], [9.775, 1.052, 7.422], [7.966, 10.3, 10.383], [9.364, 8.308, 11.435], [5.546, 0.679, 11.309], [4.837, 8.443, 8.253], [8.553, 6.353, 13.065], [6.283, 1.078, 8.869], [0.777, 1.049, 6.834], [6.234, 8.072, 12.137], [5.702, 6.305, 5.825], [10.489, 1.444, 11.676], [4.825, 6.463, 10.198], [7.134, 6.383, 6.697], [0.725, 1.653, 15.955], [3.78, 4.45, 5.57], [2.109, 9.531, 5.71], [1.842, 8.138, 6.551], [5.511, 2.351, 8.224], [1.157, 1.196, 14.43], [2.535, 3.349, 7.524], [4.111, 5.93, 6.221], [8.094, 3.85, 10.718], [6.579, 3.515, 8.001], [9.762, 8.408, 14.26], [0.419, 1.434, 10.221], [4.49, 4.394, 11.726], [8.874, 7.962, 13.014], [8.354, 8.724, 10.201], [4.159, 5.885, 7.845], [8.142, 3.76, 7.723], [2.794, 3.078, 9.093], [1.855, 5.338, 13.534], [2.896, 4.596, 11.607], [9.318, 4.954, 13.237], [8.94, 2.442, 7.122], [2.239, 0.499, 6.408], [9.228, 8.556, 7.065], [8.087, 7.658, 6.295], [5.133, 6.892, 8.688], [8.111, 5.044, 6.698], [3.501, 2.99, 6.259], [4.367, 2.756, 9.292], [4.866, 2.257, 6.749], [9.262, 4.172, 11.792], [2.849, 6.98, 5.902], [6.885, 4.87, 10.89], [3.508, 9.333, 8.583], [3.264, 0.193, 7.689], [6.653, 6.576, 8.24], [2.259, 8.384, 8.12], [6.915, 8.02, 10.614], [2.363, 6.068, 12.123], [2.255, 3.837, 12.925], [4.248, 10.213, 11.515], [0.204, 7.961, 6.608], [2.389, 4.266, 10.11], [7.553, 2.323, 10.907], [7.384, 8.674, 13.094], [4.861, 8.904, 12.22], [1.482, 0.778, 17.038], [8.663, 4.085, 9.234], [6.849, 0.949, 10.388], [3.537, 9.794, 10.115], [3.84, 1.604, 14.765], [5.529, 5.557, 11.354], [1.829, 1.849, 9.601], [0.28, 5.391, 13.776], [9.102, 10.183, 6.813], [2.8, 1.732, 5.477], [9.939, 0.973, 9.042], [10.347, 7.989, 24.096], [5.158, 10.462, 20.803], [8.687, 2.482, 20.732], [6.847, 2.741, 24.099], [1.626, 10.372, 20.917], [1.6, 4.034, 24.471], [3.347, 1.266, 22.709], [5.164, 7.975, 20.931], [10.345, 9.24, 22.513], [3.347, 2.74, 24.097], [4.912, 1.087, 19.004], [10.253, 8.864, 20.442], [7.612, 4.383, 18.651], [8.518, 6.291, 19.228], [8.597, 1.595, 24.523], [3.347, 6.516, 22.711], [6.848, 6.516, 22.711], [8.596, 9.284, 24.471], [8.597, 5.403, 22.998], [8.569, 10.359, 20.924], [10.348, 6.518, 22.707], [1.596, 1.593, 24.521], [2.919, 7.641, 15.757], [10.253, 2.287, 18.752], [3.16, 2.36, 18.645], [10.353, 3.658, 20.418], [3.347, 7.99, 24.098], [5.097, 1.594, 24.522], [10.485, 10.209, 18.985], [8.758, 3.875, 14.315], [10.346, 1.267, 22.71], [3.212, 10.33, 18.942], [10.386, 4.944, 18.81], [5.098, 6.844, 24.523], [3.322, 9.023, 20.45], [6.846, 9.239, 22.514], [10.346, 3.991, 22.516], [7.359, 8.316, 16.143], [6.882, 9.068, 20.236], [8.761, 0.906, 19.209], [6.848, 7.988, 24.098], [6.915, 1.699, 19.085], [3.085, 0.375, 12.404], [5.093, 4.034, 24.472], [8.594, 4.036, 24.473], [1.603, 5.141, 20.821], [6.847, 1.266, 22.711], [5.054, 5.157, 20.655], [8.599, 6.843, 24.523], [5.097, 0.153, 22.998], [6.585, 7.057, 18.977], [1.578, 2.556, 20.588], [3.347, 3.99, 22.513], [3.208, 3.753, 20.315], [6.973, 3.439, 20.335], [1.596, 0.154, 22.996], [4.673, 7.602, 16.567], [5.097, 5.404, 22.999], [5.096, 9.284, 24.471], [8.596, 0.155, 22.998], [6.847, 3.989, 22.515], [2.881, 4.838, 18.558], [1.53, 1.008, 19.111], [1.595, 9.284, 24.469], [8.862, 6.247, 17.034], [8.618, 5.066, 20.871], [3.347, 9.238, 22.514], [10.347, 2.74, 24.099], [1.544, 6.449, 19.021], [1.596, 5.404, 22.999], [1.596, 6.843, 24.523], [6.758, 1.954, 14.758], [2.672, 5.9, 14.792], [1.581, 7.887, 20.509], [1.132, 3.244, 16.251], [5.403, 1.228, 15.529], [8.07, 9.602, 18.605], [8.677, 1.751, 13.961], [5.396, 10.008, 15.573], [5.612, 9.596, 18.413], [5.097, 1.928, 17.091], [5.81, 6.569, 12.571], [9.576, 1.568, 15.904], [5.068, 6.667, 19.772], [3.214, 3.55, 16.83], [8.436, 7.788, 20.686], [9.26, 4.132, 17.06], [5.883, 8.856, 16.828], [3.543, 7.273, 19.17], [9.377, 8.307, 16.504], [4.997, 2.691, 20.365], [10.195, 7.436, 18.97], [2.694, 0.419, 14.116], [1.647, 7.25, 17.149]]}, "structure_after_r2SCAN": {"cell_angstrom": [10.5, 10.5, 30.0], "elements": "O O Si O O O O O O O Si O O O Si Si O O Si Si O O Si Si O O Si O Si Si O Si Si Si Si Si O Si Si O Si O Si O O O O O Si O O O O O O Si O O O O O O O Si O O Si O O O O O Hf O O Hf O O O O O Hf Hf Hf O Hf O O O O Hf O O O Hf O O Hf Hf O O O O O O O Hf O O O Hf Hf Hf O O O O O O O O Hf O O O Hf Hf Hf O Hf O Hf O O Hf O O O O Hf Hf Hf O O O O O Ge O Bi O O O O O Ge Bi O Bi Ge O Bi O O Ge O", "tags": "0101110100101101000010010111110001110000000001010000111101111101111110002112122122111122222122111122112112122111211221212211211212222112112212211111111111111111111111", "positions_angstrom": [[8.918, 8.432, 8.655], [2.638, 9.42, 14.609], [9.775, 1.052, 7.422], [7.98, 10.324, 10.362], [9.355, 8.306, 11.377], [5.556, 0.69, 11.29], [4.837, 8.443, 8.253], [8.56, 6.428, 13.093], [6.283, 1.078, 8.869], [0.777, 1.049, 6.834], [6.228, 8.113, 12.114], [5.702, 6.305, 5.825], [10.478, 1.508, 11.657], [4.818, 6.476, 10.193], [7.134, 6.383, 6.697], [0.962, 1.921, 15.872], [3.78, 4.45, 5.57], [2.109, 9.531, 5.71], [1.842, 8.138, 6.551], [5.511, 2.351, 8.224], [1.239, 1.395, 14.324], [2.535, 3.349, 7.524], [4.111, 5.93, 6.221], [8.096, 3.878, 10.725], [6.579, 3.515, 8.001], [9.849, 8.592, 14.106], [0.423, 1.446, 10.21], [4.454, 4.437, 11.724], [8.892, 8.036, 12.975], [8.334, 8.743, 10.182], [4.159, 5.885, 7.845], [8.142, 3.76, 7.723], [2.794, 3.078, 9.093], [1.856, 5.461, 13.506], [2.859, 4.647, 11.592], [9.326, 5.024, 13.223], [8.94, 2.442, 7.122], [2.239, 0.499, 6.408], [9.228, 8.556, 7.065], [8.087, 7.658, 6.295], [5.133, 6.892, 8.688], [8.111, 5.044, 6.698], [3.501, 2.99, 6.259], [4.367, 2.756, 9.292], [4.866, 2.257, 6.749], [9.272, 4.27, 11.762], [2.849, 6.98, 5.902], [6.86, 4.871, 10.884], [3.508, 9.333, 8.583], [3.264, 0.193, 7.689], [6.653, 6.576, 8.24], [2.259, 8.384, 8.12], [6.876, 8.068, 10.576], [2.31, 6.13, 12.042], [2.236, 3.936, 12.939], [4.25, 10.243, 11.494], [0.204, 7.961, 6.608], [2.37, 4.265, 10.098], [7.573, 2.344, 10.903], [7.392, 8.726, 13.032], [4.846, 8.933, 12.225], [1.926, 1.119, 16.841], [8.663, 4.085, 9.234], [6.863, 0.972, 10.393], [3.549, 9.794, 10.1], [3.991, 1.676, 14.556], [5.516, 5.574, 11.356], [1.827, 1.846, 9.577], [0.283, 5.482, 13.782], [9.102, 10.183, 6.813], [2.8, 1.732, 5.477], [9.939, 0.973, 9.042], [10.755, 8.231, 23.872], [5.574, 10.698, 20.575], [9.089, 2.708, 20.489], [7.255, 2.983, 23.874], [2.03, 10.613, 20.696], [2.008, 4.276, 24.246], [3.755, 1.508, 22.485], [5.573, 8.199, 20.742], [10.754, 9.482, 22.288], [3.755, 2.982, 23.872], [5.318, 1.316, 18.765], [10.637, 9.126, 20.219], [7.954, 4.633, 18.454], [8.894, 6.553, 19.069], [9.005, 1.837, 24.299], [3.755, 6.758, 22.487], [7.256, 6.758, 22.486], [9.004, 9.526, 24.246], [9.006, 5.645, 22.774], [8.968, 10.611, 20.675], [10.756, 6.76, 22.483], [2.004, 1.835, 24.297], [3.257, 7.819, 15.574], [10.684, 2.539, 18.561], [3.58, 2.6, 18.442], [10.753, 3.895, 20.205], [3.755, 8.232, 23.874], [5.505, 1.836, 24.298], [10.902, 10.461, 18.749], [8.769, 3.91, 14.259], [10.755, 1.509, 22.486], [3.612, 10.568, 18.728], [10.74, 5.199, 18.595], [5.506, 7.086, 24.298], [3.729, 9.254, 20.234], [7.254, 9.481, 22.29], [10.754, 4.233, 22.292], [7.633, 8.735, 15.895], [7.266, 9.318, 20.039], [9.169, 1.152, 18.943], [7.256, 8.23, 23.873], [7.312, 1.927, 18.838], [3.064, 0.45, 12.3], [5.501, 4.276, 24.247], [9.002, 4.278, 24.248], [2.004, 5.384, 20.593], [7.255, 1.508, 22.486], [5.458, 5.388, 20.428], [9.008, 7.085, 24.299], [5.505, 0.395, 22.773], [6.971, 7.306, 18.756], [1.996, 2.806, 20.389], [3.755, 4.232, 22.288], [3.618, 3.998, 20.098], [7.363, 3.652, 20.137], [2.004, 0.396, 22.771], [5.02, 7.575, 16.421], [5.505, 5.646, 22.774], [5.504, 9.526, 24.247], [9.004, 0.397, 22.773], [7.255, 4.231, 22.29], [3.217, 5.053, 18.309], [1.945, 1.255, 18.938], [2.003, 9.526, 24.244], [9.106, 6.553, 16.883], [9.023, 5.29, 20.657], [3.755, 9.48, 22.289], [10.755, 2.982, 23.874], [1.919, 6.69, 18.838], [2.004, 5.646, 22.774], [2.004, 7.085, 24.298], [6.91, 1.596, 14.353], [2.759, 6.075, 14.678], [1.969, 8.147, 20.29], [1.366, 3.521, 16.041], [5.531, 1.18, 15.296], [8.5, 9.799, 18.38], [8.947, 1.755, 13.955], [5.249, 9.98, 15.529], [5.985, 9.759, 18.242], [5.47, 2.025, 16.806], [5.813, 6.604, 12.553], [9.818, 1.74, 15.973], [5.47, 6.908, 19.566], [3.485, 3.736, 16.611], [8.818, 8.034, 20.501], [9.543, 4.447, 16.878], [6.122, 8.929, 16.683], [3.929, 7.485, 18.997], [9.63, 8.604, 16.383], [5.395, 2.913, 20.142], [10.571, 7.68, 18.78], [2.743, 0.542, 14.026], [2.031, 7.53, 16.989]]}, "run_times": ["melt and quench of 2 cells with the learned potential PET-MAD, 64 runs (166 atoms): 2,166 to 7,622 s each on 4 vCPUs (AMD EPYC, Intel Xeon).", "r²SCAN relaxation, 128 runs (166 atoms): 136 to 1,329 s each on 16 vCPUs (AMD EPYC, Intel Xeon).", "HSE06 single point, 4 runs (166 atoms): 404 to 640 s each on 16 vCPUs (AMD EPYC, Intel Xeon)."]}